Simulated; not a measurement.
{"formula": "Sc3Cu2In3", "space_group": "P-62m", "property": "optical response and colour of a metal", "method": {"name": "r²SCAN", "program": "dft", "known_error": "In our tests on 21 metals, its reflectance near 633 nm missed the measured one by 4 percentage points in the median, but by 19 to 28 in copper, TiN and AuAl₂, and in an earlier test by 38 in VN."}, "notes": ["The spectrum is that of independent particles, without local fields or spin–orbit coupling. The free electrons' damping isn't calculated, but taken as 0.1 eV. The transitions between bands are smeared by 0.1 eV, and their lifetimes, which would smooth peaks and dips, are left out.", "A reflectance is a flat surface's at normal incidence, and the colour is that of its mirror reflection in daylight. They and ε are means over polarisations. The film is free-standing and has that mean ε, and the sunlight is AM1.5G. The sphere is far smaller than the wavelength, and a value for a range is a mean over photon energy.", "r²SCAN puts the filled d bands of Cu too high, so any transitions from them begin too low, in a true metal by some tenths of an eV.", "The lowest plasmon is taken as the first energy at which ε₁ rises through zero with an ε₂ under 2, or under 5 if that zero is sharp. The strongest peak of energy loss can lie far higher. Over 8 eV ε₁ often grazes zero, so the plasmon can be many eV wide, and another zero could have counted. Its energy hasn't been tested against measurement."], "structure": {"cell": {"a": 7.238, "c": 3.475}, "sites": [["Sc", "3f", 0.4138, 0, 0], ["Cu", "2d", "1/3", "2/3", 0.5], ["In", "3g", 0.7567, 0, 0.5]], "relaxed_in": "r²SCAN", "starting_structure": "a calculated one from the Alexandria database"}, "values": {"unscreened_plasma_energy_of_free_electrons_eV": 4.13, "least_unscreened_plasma_energy_over_polarisations_eV": 3.17, "polarisation_of_plasmon_and_onset": "along c", "lowest_plasmon_eV": 12.9, "interband_onset_eV": null, "reflectance_percent": {"450 nm": 43, "550 nm": 53, "633 nm": 55, "650 nm": 55}, "permittivity_at_633_nm": {"ε1": -2.6, "ε2": 20}, "interband_ε2": {"0.5 eV": 48, "0.75 eV": 30, "1 eV": 32, "1.25 eV": 32, "1.5 eV": 19, "2 eV": 19, "3 eV": 11, "5 eV": 7.8}, "plasmonic_quality_−ε1/ε2_at_633_nm": 0.13, "colour_CIELAB": {"L*": 78, "a*": -2, "b*": 9, "C*": 9}, "sunlight_absorbed_by_an_opaque_piece_percent": 41, "daylight_through_a_10_nm_film_percent": 28, "width_of_hyperbolic_range_eV": 0.0, "absorption_of_a_small_sphere_in_water_um2_per_um3": {"400 to 700 nm": 19, "700 to 1350 nm": 6.1}, "mean_interband_ε2_from_800_to_2500_nm": 32}, "ground_state": {"method": "r²SCAN", "program": "dft", "energy_above_hull_meV_per_atom": 22, "magnetic_order": "none"}, "notes_on_the_results": {"notes": ["The free electrons' plasma energy is 4.13 eV (3.2 across c and 5.6 along c). The plasmon is given for light polarised along c, where the crystal conducts best. That polarisation's ε₁ first rises through zero at 2.26 eV, but with an ε₂ of 9.4 that is too damped to count as a plasmon. The lowest zero that is sharp, or has little loss, is the plasmon at 12.90 eV.", "Up to 8 eV, the mean ε₂ of the transitions between bands has a local peak of 14 at 4.0 eV. For light polarised along c, the ε₂ of the transitions between bands is already over 1 at 0.3 eV, the lowest energy that is looked at, so no onset is given. A clear window, in which it stays under 1 just above the plasmon, is looked for only where the plasmon lies under 5 eV.", "At 633 nm, depending on the polarisation, it reflects 59% across c and 49% along c, a contrast of 9 points by the unrounded values.", "The absorption of a small sphere of it in water has no strong, clear peak between 0.5 and 5 eV, but rises to 67 μm² per μm³ by 5 eV. The sphere's plasmon needs ε₁ near −3.5 and a small ε₂.", "From 2.27 eV to 3.07 eV, ε₁ is negative for one polarisation and positive for another, and that is the widest of several such stretches. But to count as hyperbolic it has to be larger in size than ε₂ in both, and no such range is 0.05 eV wide. Within that stretch it comes nearest at 2.60 eV, where ε is −4.0 + 11i across c and 2.9 + 8.3i along c."]}, "run_times": {"this_property": ["r²SCAN single point with independent-particle optics (8 atoms, 468 k-points, 61 empty bands): 18 min on 4 vCPUs (AMD EPYC)."]}}